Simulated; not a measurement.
{"formula": "SmOBr", "space_group": "P4/nmm", "property": "large polarons", "method": {"name": "r²SCAN+rVV10, by Fröhlich's model and Feynman's solution of it, from the band masses, the Born charges and the vibrations at Γ, with the response to a field in r²SCAN", "program": "our DFT code", "known_error": "In our tests on six simple semiconductors and halides, the electrons' coupling lay within 20% of the value that follows from measurements in five (listed by Devreese, arXiv:cond-mat/0004497) and was half of it in CuCl (whose measured phonon we took from memory), and holes, edges of d or f bands and compounds of Pb, Bi or Po weren't tested; none of those tests used our PAW files with 4f in the core."}, "notes": ["Spin–orbit coupling is left out. Where an edge is made of the levels of Br, other than s levels, it can change that carrier's mass severalfold, and the other values change with the mass.", "With 4f held in the core, the band edges are those of the other electrons, and the real crystal may have a 4f level between them.", "Masses are in electron masses, at the polar phonons' energy from each band edge, and α is the Fröhlich coupling. The model leaves out short-range forces, which can trap a carrier whatever its α.", "The remaining notes are on the crystal's structure and ground state.", "Sm is calculated as trivalent, with its 4f electrons held in the core, so their moment and levels are left out. Its PAW file is pslibrary's, regenerated with an added f projector that was set by agreement with VASP.", "Sm's empty 4f level may really lie below the conduction band, and narrow the gap.", "The gap in r²SCAN+rVV10 is usually too narrow, unless a real 4f level lies inside it."], "values": {"electron_frohlich_coupling": 2.61, "electron_polaron_binding_meV": 100, "electron_polaron_mass_m_e": 1.2, "hole_frohlich_coupling": 4.88, "hole_polaron_binding_meV": 196, "hole_polaron_mass_m_e": null, "mean_longitudinal_polar_phonon_meV": 37}, "structure": {"origin_choice": 2, "cell": {"a": 3.94, "c": 7.909}, "sites": [["Sm", "2c", 0.25, 0.25, 0.1479], ["O", "2a", 0.75, 0.25, 0], ["Br", "2c", 0.25, 0.25, 0.6531]], "relaxed_in": "r²SCAN+rVV10", "starting_structure": "a measured one from the Crystallography Open Database"}, "ground_state": {"method": "r²SCAN+rVV10", "program": "our DFT code", "energy_above_hull_meV_per_atom": 0, "magnetic_order_without_4f_moments": "none"}, "notes_on_the_results": {"notes": ["ε∞ is 4.19 and ε₀ is 11.7, and 1/ε∞ − 1/ε₀, as a mean over directions, is 0.151. The longitudinal polar modes that screen most lie between 14 and 69 meV. One mean stands for them only roughly.", "Electrons, at Γ: the conductivity mass is 0.72, and α uses ⟨√m⟩² = 0.73. Summed over the polar modes, α is 2.61, and with a mean phonon of 37 meV the length √(ħ/2mω) is 11.9 Å. The polaron is bound by 100 meV, and its mass is 1.2.", "Holes, at Γ: the conductivity mass is 1.9, and α uses ⟨√m⟩² = 2.5. Summed over the polar modes, α is 4.88, and with a mean phonon of 37 meV the length √(ħ/2mω) is 6.4 Å. The polaron is bound by 196 meV, and its mass is 7.9. With the band's anisotropy, the coupling adds to the polaron's mass, to first order, as α = 5.43 would in a round band. By direction and band, the masses run from about 0.52 to 6.6 or more, so one mass stands for them only roughly. The conductivity mass and the polaron's mass are unsure, since they depend on how the band is interpolated and averaged between the calculated directions. The band is no ellipsoid, and by a rough estimate its warping could change the polaron's mass by over a fifth. So the polaron's mass counts as no value.", "Each band within 0.12 eV of an edge is calculated out to 0.4 Å⁻¹ from it, and interpolated smoothly between the calculated directions. The conductivity mass is from the carriers' mean squared speed in those bands, by Boltzmann's weights. Their kT is set to two fifths of the phonons' energy, so that a parabolic band's current would be carried at that energy.", "For the coupling and the range of masses, a band is taken as a parabola in each direction, which understates α and the polaron's mass where it flattens further out. Where it doesn't reach the phonons' energy, the parabola is fitted where it comes nearest to that, and is rough. In the coupling, a split-off band counts by its Boltzmann factor at 300 K, or is left out if it's over 0.04 eV away and flat in some direction. A polaron's mass is the conductivity mass times the factor that Feynman's whole solution gives for the ellipsoid that best fits its band."]}, "run_times": {"this_property": ["Our DFT code, r²SCAN+rVV10 finite-difference Γ-point phonons with their ground state (6 atoms, 64 k-points): 4.1 min on 4 vCPUs (Intel Xeon).", "Our DFT code, r²SCAN DFPT permittivity and Born charges with their ground state (6 atoms, 64 k-points, 64-point k-mesh for the field's response in a reduced basis, 448-point k-mesh for the sum of the electric susceptibility): 60 s on 4 vCPUs (AMD EPYC).", "Our DFT code, r²SCAN+rVV10 single point with band energies, 3 runs (6 atoms, 64 k-points): from 7 s (bands at 49 k-points) to 9 s (bands at 15 k-points) on 4 vCPUs (Intel Xeon), summing to 24 s.", "Together these used 22 vCPU-minutes."]}}